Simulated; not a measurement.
{"formula": "Ru3Al2Si3", "space_group": "P-1", "property": "point defect", "of": {"defect": "Si vacancy", "site": ["Si", "2i", 0.2657, 0.0253, 0.5227]}, "method": {"name": "HSE06 supercell at one k-point, with the atoms held where r²SCAN left them after a search in PBEsol, and corrected for its size", "program": "VASP 6.6.1, with our DFT code for the band gap and the permittivities, and pydefect 0.10.1 for the correction", "known_error": "Seven anion vacancies' levels were 0.5 eV from measured ones on average."}, "notes": ["Charges from +4 to −4 were calculated, in a supercell of 80 atoms whose images lie 10.5 Å apart. There, at one mean-value k-point, away from Γ, VASP relaxed 13 defect structures with PBEsol, and then, with r²SCAN, the best at each charge that the defect held. A relaxation stops, often at its first step in the second functional, once it is predicted to gain under 4 meV more in the first or 8 meV in the second, and that gain is counted. One that runs out of steps may have up to 50 meV left. The size correction (after Kumagai and Oba) uses a static permittivity of 35 to 43 by axis, from our DFT code's perturbation theory with r²SCAN. That functional gives this crystal a direct gap of only 0.19 eV, so the permittivity is a rough one, from a coarse k-mesh that avoids the points of high symmetry. Of three sites it is on the one that is lowest at a charge of +4, by 0.94 and 1.39 eV in PBEsol. Its other charges were started only there, and on another site its levels may differ.", "This method can miss carriers that trap themselves on low-spin Co in its oxides, so it may miss one on Ru here, and a shallow level may in truth be deep.", "A shallow level's depth isn't the hybrid's own, since the model takes its mass and permittivity from the study in r²SCAN.", "The remaining notes are on the crystal's structure and ground state.", "In an intermetallic compound, boride, carbide or silicide of a transition metal, the gap in r²SCAN can be too wide as well as too narrow."], "caution": "Some of these results are doubtful; see the notes after them.", "structure": {"cell": {"a": 4.756, "b": 6.635, "c": 7.817, "alpha": 102.7, "beta": 106.35, "gamma": 100.59}, "sites": [["Ru", "2i", 0.0399, 0.2886, 0.4217], ["Ru", "2i", 0.1372, 0.32, 0.0571], ["Ru", "2i", 0.3683, 0.0269, 0.2343], ["Al", "2i", 0.048, 0.643, 0.2681], ["Al", "2i", 0.4219, 0.6749, 0.0592], ["Si", "2i", 0.1891, 0.9771, 0.8884], ["Si", "2i", 0.2657, 0.0253, 0.5227], ["Si", "2i", 0.4589, 0.5848, 0.6484]], "relaxed_in": "r²SCAN", "starting_structure": "a guess, made by putting other elements into another crystal's structure, and relaxing or resizing it with learned potentials"}, "values": {"host_band_gap_eV": 0.6, "stable_charges": [0, -1, -2, -3, -4], "transition_levels": [{"charges": "0/-1", "above_valence_band_eV": 0.0, "below_conduction_band_eV": 0.6, "kind": "shallow acceptor"}, {"charges": "-1/-2", "above_valence_band_eV": 0.0, "below_conduction_band_eV": 0.6, "kind": "shallow acceptor"}, {"charges": "-2/-3", "above_valence_band_eV": 0.02, "below_conduction_band_eV": 0.58, "kind": "shallow acceptor"}, {"charges": "-3/-4", "above_valence_band_eV": 0.03, "below_conduction_band_eV": 0.57, "kind": "shallow acceptor"}]}, "ground_state": {"method": "r²SCAN", "program": "our DFT code", "energy_above_hull_meV_per_atom": 0, "magnetic_order": "none"}, "notes_on_the_results": {"notes": ["VASP then ran HSE06 on two of the defect's structures and on the perfect cell, with the atoms held. Those are the states that were stable in r²SCAN or might become so, and the hybrid hasn't tested any other charge. The valence-band top is the perfect cell's highest level, moved by r²SCAN's step from its k-point to the true top, and the gap of 0.6 eV is HSE06's by our DFT code.", "As the Fermi level rises through the gap, the defect's charge goes from 0 to −1, then −2, then −3, then −4. (0/−1) is shallow: no deeper state of its hole was found, and a hydrogen-like model with a calculated band mass of 0.22 free-electron masses binds it by under 0.01 eV. (−1/−2) is shallow: no deeper state of its hole was found, and a hydrogen-like model with a calculated band mass of 0.22 free-electron masses binds it by under 0.01 eV. (−2/−3) is shallow: no deeper state of its hole was found, and a hydrogen-like model with a calculated band mass of 0.22 free-electron masses binds it by roughly 0.017 eV. (−3/−4) is shallow: no deeper state of its hole was found, and a hydrogen-like model with a calculated band mass of 0.22 free-electron masses binds it by roughly 0.03 eV. No positive state was found to be stable in the gap.", "Counting from the valence-band top, the study from r²SCAN's energies, in the same gap, has (0/−1) shallow, under 0.01 eV from the valence-band top by a hydrogen-like model; (−1/−2) shallow, under 0.01 eV from the valence-band top by a hydrogen-like model; (−2/−3) shallow, about 0.017 eV from the valence-band top by a hydrogen-like model; (−3/−4) shallow, about 0.03 eV from the valence-band top by a hydrogen-like model.", "At a charge of −4, its 4 nearest Ru (at first 2.33 to 2.51 Å away) move about 0.1 Å outwards, its 2 nearest Si (at first 2.41 Å away) move about 0.3 Å inwards, and its nearest Al (at first 2.67 Å away) moves about 0.25 Å inwards.", "In HSE06 some of the charge is in a band at a charge of −3, so that state is left out.", "These further numbers aren't settled. A state at a charge of −3 isn't counted, since some of the charge is in a band. If it is counted, then by HSE06's own states, at −3 and −4, (−3/−4) lies 0.03 eV above the valence-band top. The energy of so spread a hole depends on the cell. At its one k-point, the perfect crystal's highest filled level lies 0.45 eV below the valence-band top, and the hole gains up to 0.12 eV by exchange with itself."]}, "run_times": {"this_property": ["Our DFT code, r²SCAN single point (16 atoms, 45 k-points): 10 s on 4 vCPUs (AMD EPYC).", "Our DFT code, HSE06 single point with band energies, 2 runs (16 atoms, 72 k-points): 4.1 min (bands at 5 k-points) and 4.9 min (bands at 7 k-points) on 16 vCPUs (AMD EPYC).", "Our DFT code, r²SCAN single point with band energies (16 atoms, 96 k-points, bands at 4 k-points): 7 s on 16 vCPUs (AMD EPYC).", "Our DFT code, r²SCAN DFPT permittivity and Born charges with their ground state (16 atoms, 45 k-points): 2.4 min on 16 vCPUs (AMD EPYC).", "Our DFT code, r²SCAN DFPT Γ-point phonons with their ground state (16 atoms, 45 k-points): 44 s on 16 vCPUs (AMD EPYC).", "pydefect, finite-size charge corrections, 14 runs: 2 to 3 s each on 4 vCPUs, summing to 35 s.", "Its runs, timed or not, include those on the perfect crystal, and the semilocal search for the defect's structures."]}}